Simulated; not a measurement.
{"formula": "Ti2VO5(OH)", "space_group": "P2_1/c", "property": "effective masses", "method": {"name": "r²SCAN+U without spin–orbit coupling or phonons, as the bare bands' conductivity masses, averaged over each edge's carriers at 300 K", "program": "The DFT code and BoltzTraP2 26.3.1"}, "notes": ["A carrier's mass is the harmonic mean over directions.", "The distance to the next band is the least at one k-point, among the states within 0.1 eV of the edge.", "A density-of-states mass is that of one band with both spins which would hold as many carriers.", "The moments are held in their order, which a real crystal may have lost at 300 K. Another order, even of nearly the same energy, can halve or double a heavy mass.", "These masses can depend strongly on the U, and with the same U two codes differed by a quarter in one of our tests. Real carriers in such a crystal may hop as small polarons, which are left out.", "Coordinates of k are in the reciprocal axes of the conventional cell.", "The remaining notes are on the crystal's structure and ground state.", "In our tests on oxides, the gap in r²SCAN with a U missed measured ones by 0.5 eV on average, and was about as often too wide as too narrow.", "r²SCAN+U can choose the wrong magnetic order, or give one to a crystal that really has none."], "caution": "Some of these results are doubtful; see the notes after them.", "values": {"electron_mass_mₑ": 6.4, "electron_masses_by_direction_mₑ": {"along b": 3.0, "at 2° from c": 11, "at 2° from the normal to the bc plane": 22}, "electron_density_of_states_mass_mₑ": 4.0, "effective_density_of_conduction_states_at_300_K_per_cm3": 2e+20, "conduction_bottom_at": "zone-boundary point k = (0.5, 0, 0)", "distance_to_the_next_conduction_band_of_its_spin_eV": 0.0, "distance_to_the_conduction_bottom_of_the_other_spin_eV": 0.29, "hole_mass_mₑ": 12, "hole_masses_by_direction_mₑ": {"along b": 9.7, "at 12° from c": 10, "at 12° from the normal to the bc plane": 26}, "hole_density_of_states_mass_mₑ": 4.7, "effective_density_of_valence_states_at_300_K_per_cm3": 2.5e+20, "valence_top_at": "zone-boundary point k = (0.5, 0, 0)", "distance_to_the_next_valence_band_of_its_spin_eV": 0.0, "distance_to_the_valence_top_of_the_other_spin_eV": 1.63}, "structure": {"cell": {"a": 8.542, "b": 4.557, "c": 10.029, "beta": 92.74}, "sites": [["Ti", "4e", 0.0934, 0.0014, 0.3768], ["Ti", "4e", 0.2265, 0.0219, 0.1177], ["V", "4e", 0.4094, 0.5109, 0.3502], ["O", "4e", 0.074, 0.2213, 0.2043], ["O", "4e", 0.0886, 0.7126, 0.0408], ["O", "4e", 0.2421, 0.215, 0.9482], ["O", "4e", 0.2449, 0.7033, 0.7838], ["O", "4e", 0.4106, 0.2564, 0.1956], ["O", "4e", 0.4146, 0.7156, 0.5426], ["H", "4e", 0.4046, 0.5748, 0.0598]], "relaxed_in": "r²SCAN+U (U = 1.4 eV on Ti and 1 eV on V)", "starting_structure": "a calculated one from the Materials Project"}, "ground_state": {"method": "r²SCAN+U", "program": "dft", "energy_above_hull_meV_per_atom": 12, "magnetic_order": "ferromagnetic", "kind_of_order_is_decided_in_this_method": false}, "notes_on_the_results": {"notes": ["The gap of these bands, 1.14 eV, is well under HSE06's, 2.46, but HSE06 can overstate the gaps of such compounds, so either may be the nearer.", "The remaining notes are on the crystal's structure and ground state.", "The magnetic order is undecided, since the lowest states are too close to rank with confidence."], "on_the_method": {"known_error": "We have no test on magnets or on bands as narrow as its electrons' and holes', whose masses depend strongly on the functional and the U, and whose real carriers often hop as small polarons."}}, "run_times": {"this_property": ["r²SCAN+U single point with band energies, 5 runs (40 atoms, 120 k-points, spin-polarised): from 44 s (bands at 44 k-points) to 3.0 min (bands at 320 k-points) on 16 vCPUs (AMD EPYC), summing to 8.9 min.", "BoltzTraP2, band interpolation and Boltzmann transport (40 atoms, 16 bands, 244 irreducible k-points): 7 s on 4 vCPUs (AMD EPYC).", "Together these used 2.4 vCPU-hours."]}}